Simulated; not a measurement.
{"formula": "BaCrSe2F", "space_group": "P2_1/m", "property": "lattice thermal conductivity", "of": {"temperature_K": 600}, "method": {"name": "the phonons' Boltzmann equation with three-phonon, four-phonon and isotope scattering but none by spins, and wave-like tunnelling between branches, on forces from r²SCAN", "program": "The DFT code, phono3py 4.13 and FourPhonon 1.3, with our own scripts for the force constants", "known_error": "In our test of r²SCAN near 300 K on 7 crystals with such strongly damped phonons, it was typically a factor of 1.4 from the measured value, and mostly too low. None of those was a metal or a magnet, or held hydrogen."}, "notes": ["The crystal is taken as perfectly ordered, and any mixing of its elements on one kind of site, as in a solid solution, would usually lower the conductivity, and greatly if their masses differ widely.", "The conductivity is a mean over directions, for the perfect lattice as it is at 0 K, whether or not that survives to this temperature.", "The force constants were fitted to the forces in 142 randomly displaced supercells, with Born charges found by perturbation theory with PBEsol+U, on the crystal as relaxed in that, with a U of 2.8 eV on Cr.", "The forces are those of the ferromagnetic state that was calculated, at 0 K. Heat that the spins carry is left out, and so is their scattering of phonons. That scattering would lower the lattice's part, above all where the spins are disordered. In our test at 300 K, MnF₂, MnO and MnTe, and NiO and Fe₂O₃ with a U, came out at 0.7 to 1.4 times their measured conductivities, but Cr₂O₃ at 3.4 times.", "The strongest bonds set the cubic forces' share, which says little of a loosely held atom.", "The carriers' medians are weighted by the heat that each mode carries, and that of the free path needn't be the product of the other two. These medians follow whichever modes still carry the heat, so more scattering can raise them.", "The carriers' speed along a direction is only its part that way, and the figures that name no direction are of the mean.", "Branches are counted from the lowest at each wavevector.", "The phonons' mesh has 945 wavevectors, and a listed mode's share of the heat is that of all its equivalent wavevectors together. The modes nearest Γ also stand for the longer waves that the mesh misses, so their shares, and those of the lowest frequencies, depend on the mesh. The four-phonon rates are sampled at random, so the lifetime and share of a mode that is scattered mostly that way can be far off.", "Tunnelling between branches is in the conductivity, and is left out of the shares of the heat and of the medians.", "An element's sites are numbered in the order in which the structure lists them.", "The heat capacity and the diffusivity too are the vibrations' alone.", "Wavevectors q are in the reciprocal axes of the conventional cell.", "The remaining notes are on the crystal's structure and ground state.", "r²SCAN can choose the wrong magnetic order, or give one to a crystal that really has none."], "caution": "Some of these results are doubtful; see the notes after them.", "structure": {"cell": {"a": 7.198, "b": 3.954, "c": 8.444, "beta": 106.55}, "sites": [["Ba", "2e", 0.1856, 0.25, 0.3118], ["Cr", "2e", 0.3298, 0.25, 0.8355], ["Se", "2e", 0.6629, 0.25, 0.3621], ["Se", "2e", 0.6896, 0.25, 0.9678], ["F", "2e", 0.0448, 0.25, 0.7544]], "relaxed_in": "r²SCAN", "starting_structure": "a calculated one from the Alexandria database"}, "values": {"conductivity_W_per_m_K": 1.3, "conductivity_by_axis_W_per_m_K": {"a": 1.1, "b": 1.9, "c": 0.74}, "principal_conductivities_W_per_m_K": [0.74, 1.1, 1.9], "isotopically_pure_conductivity_W_per_m_K": 1.3, "conductivity_in_100_nm_grains_W_per_m_K": 1.1, "conductivity_by_axis_within_one_100_nm_grain_W_per_m_K": {"a": 0.83, "b": 1.7, "c": 0.6}, "frequency_below_which_heat_is_carried_in_100_nm_grains_cm-1": {"50%": 50, "90%": 137}, "percent_of_heat_by_the_lowest_three_branches_in_100_nm_grains": 53, "lattice_thermal_diffusivity_mm2_per_s": 0.72, "isochoric_heat_capacity_MJ_per_m3_K": 1.77, "heat_carriers": {"median_free_path_nm": 9.1, "median_speed_km_per_s": 2.0, "median_lifetime_ps": 4.1, "percent_of_heat_capacity_that_carries_half_the_heat": 1.2}, "heat_carriers_along_the_best_direction": {"median_speed_km_per_s": 1.7, "median_lifetime_ps": 2.2, "percent_of_heat_capacity_that_carries_half_the_heat": 1.9}, "heat_carriers_along_the_worst_direction": {"median_speed_km_per_s": 1.4, "median_lifetime_ps": 7.9, "percent_of_heat_capacity_that_carries_half_the_heat": 0.29}, "frequency_below_which_heat_is_carried_cm-1": {"50%": 41, "90%": 128}, "percent_of_heat_by_frequency_cm-1": {"0 to 25": 25, "25 to 50": 34, "50 to 75": 11, "75 to 100": 12, "100 to 125": 7, "125 to 150": 4, "150 to 175": 1, "175 to 200": 0, "200 to 225": 1, "over 225": 4}, "percent_of_heat_by_branch": {"1": 22, "2": 21, "3": 17, "4": 5, "5": 5, "6": 5, "7 to 30": 24}, "modes_that_carry_the_most_heat": [{"branch": 3, "at": "q = (0, 1/15, 0)", "equivalent_wavevectors": 2, "frequency_cm-1": 26, "speed_km_per_s": 4.5, "lifetime_ps": 29, "percent_of_heat": 3.8}, {"branch": 1, "at": "q = (1/9, 0, 0)", "equivalent_wavevectors": 2, "frequency_cm-1": 11, "speed_km_per_s": 2.0, "lifetime_ps": 110, "percent_of_heat": 2.7}, {"branch": 2, "at": "q = (0, 1/15, 1/7)", "equivalent_wavevectors": 4, "frequency_cm-1": 18, "speed_km_per_s": 2.2, "lifetime_ps": 44, "percent_of_heat": 2.3}, {"branch": 3, "at": "q = (1/9, 1/15, 0)", "equivalent_wavevectors": 4, "frequency_cm-1": 34, "speed_km_per_s": 4.3, "lifetime_ps": 11, "percent_of_heat": 2.2}, {"branch": 2, "at": "q = (1/9, 0, 0)", "equivalent_wavevectors": 2, "frequency_cm-1": 13, "speed_km_per_s": 2.5, "lifetime_ps": 58, "percent_of_heat": 2.0}, {"branch": 3, "at": "q = (1/9, 0, 0)", "equivalent_wavevectors": 2, "frequency_cm-1": 22, "speed_km_per_s": 4.0, "lifetime_ps": 20, "percent_of_heat": 1.9}, {"branch": 1, "at": "q = (1/9, 1/15, −1/7)", "equivalent_wavevectors": 4, "frequency_cm-1": 19, "speed_km_per_s": 2.1, "lifetime_ps": 36, "percent_of_heat": 1.8}, {"branch": 3, "at": "q = (1/9, 0, −1/7)", "equivalent_wavevectors": 2, "frequency_cm-1": 25, "speed_km_per_s": 3.6, "lifetime_ps": 20, "percent_of_heat": 1.6}], "heat_capacity_weighted_anharmonic_linewidth_percent_of_frequency": 4.8, "cubic_forces_at_classical_thermal_displacements_percent_of_harmonic": 27, "four_phonon_percent_of_heat_carrying_phonons_scattering": 17, "tunnelling_percent_of_conductivity": 13}, "ground_state": {"method": "r²SCAN", "program": "dft", "energy_above_hull_meV_per_atom": 31, "magnetic_order": "ferromagnetic", "kind_of_order_is_decided_in_this_method": false}, "notes_on_the_results": {"notes": ["The direction of the lowest principal value lies 8° from c.", "The conductivity would be 22% higher without four-phonon scattering, and unchanged in the relaxation-time approximation.", "Our own correction for the longest sound waves, which phono3py's mesh samples poorly, gives 11% of the conductivity.", "The grains' walls are taken to scatter every phonon. The conductivity in grains includes 0.16 W/(m K) of tunnelling, which was calculated again with the walls' scattering added to the modes' widths. The values by axis within one grain include tunnelling.", "Tunnelling isn't calculated again for the mean values without four-phonon scattering and with one isotope of each element, but is held at 0.16 W/(m K).", "By the fitted force constants, the lowest optical mode at Γ is 45 cm⁻¹, with 56% of its kinetic energy on Se (44% on Se1 and 12% on Se2), 18% on F and 16% on Ba; and the lowest mode of the waves that double the cell, at q = (1/2, 1/2, 1/2), is 26 cm⁻¹, moving the atoms mostly along a, with 71% of its kinetic energy on Ba and 22% on Se (21% on Se1). Under 40 cm⁻¹ the fit can be off by tens of cm⁻¹, and can hide a weak instability. A mode can be low because its atoms are heavy, so these shares needn't show which atom is held most loosely.", "At 600 K its phonons are strongly damped. Heat then also shifts their frequencies, which is left out, and can change the value by a third or more.", "A separate calculation of its harmonic spectrum, by frozen waves, found no imaginary mode at its own wavevectors.", "The remaining notes are on the crystal's structure and ground state.", "The magnetic order is undecided, since the lowest states are too close to rank with confidence.", "The gap depends on the order: in r²SCAN and on the same k-points, another state, with opposed spins and no net moment, has a gap that is 0.06 eV wider.", "Without a U, the gap in r²SCAN of a compound with moments on an open d shell can be several times too narrow."]}, "run_times": {"this_property": ["Drawing of randomly displaced supercells: 2 s on 4 vCPUs (AMD EPYC).", "r²SCAN single point, 146 runs (spin-polarised): from 8 s (30 atoms, 2×2×2 k-mesh) to 65 s (50 atoms, 24 k-points) on 16 vCPUs, summing to 52 min.", "PBEsol+U single point, 3 runs (10 atoms, spin-polarised): from 8 s (36 k-points) to 31 s (192 k-points) on 4 vCPUs (AMD EPYC), summing to 62 s.", "PBEsol+U relaxation (10 atoms, 80 k-points, spin-polarised, 7 steps): 15 s on 16 vCPUs (Intel Xeon).", "PBEsol+U single point with band energies, 3 runs (10 atoms, 168 k-points, spin-polarised): from 11 s (bands at 25 k-points) to 17 s (bands at 192 k-points) on 16 vCPUs (AMD EPYC), summing to 43 s.", "PBEsol+U DFPT permittivity and Born charges with their ground state (10 atoms, 100 k-points, further k-points of its own for the field's response, spin-polarised): 65 s on 16 vCPUs (AMD EPYC).", "phono3py and FourPhonon, phonon Boltzmann transport with three-phonon scattering and randomly sampled four-phonon processes, after a fit of force constants to given forces (10 atoms, 945 three-phonon q-points): 5.8 min on 16 vCPUs (Intel Xeon).", "Together these used 16 vCPU-hours."]}}